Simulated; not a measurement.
{"formula": "Zr2Ni", "space_group": "I4/mcm", "property": "sound speeds, the Debye temperature, and rough estimates of the thermal conductivity", "method": {"name": "Christoffel's equation for sound, starting from the crystal as relaxed in rVV10", "program": "VASP 6.6.1", "run_in": "rVV10", "by_quantity": ["Debye temperature, longitudinal speed of sound, transverse speed of sound: rVV10, from the elastic constants"], "in_general": "The elastic constants, from strained cells in the ground state's own method, give the speeds and the Debye temperature. Cahill's model gives the conductivity of a glass, and Slack's formula a rough one for the crystal, with no scattering calculated and the anharmonicity guessed from Poisson's ratio. In our test on 51 measured crystals, with r²SCAN's elastic constants, Slack's was typically off by a factor of 2.6, either way. The ground state's own program gives the stresses. Our own scripts fit the elastic constants to them, and apply the published formulas."}, "structure": {"cell": {"a": 6.536, "c": 5.273}, "sites": [["Zr", "8h", 0.163, 0.663, 0], ["Ni", "4a", 0, 0, 0.25]], "relaxed_in": "rVV10", "starting_structure": "a measured one from the Crystallography Open Database"}, "values": {"longitudinal_sound_speed_of_a_polycrystal_in_km/s": 4.57, "shear_sound_speed_of_a_polycrystal_in_km/s": 1.72, "Debye_mean_of_the_sound_speeds_in_km/s": 1.91, "highest_sound_speed_in_any_direction_in_km/s": 4.75, "lowest_sound_speed_in_any_direction_in_km/s": 1.17, "acoustic_impedance_of_a_polycrystal_in_MRayl": 32.5, "Debye_temperature_from_the_elastic_constants_in_K": 214, "least_lattice_thermal_conductivity_at_300_K_by_Cahill's_model_in_W/(m_K)": 0.59, "lattice_thermal_conductivity_at_300_K_by_Slack's_formula_in_W/(m_K)": null}, "notes_on_the_results": {"notes": ["Sound, from the elastic constants by VASP's rVV10: in a polycrystal 4.57 km/s lengthwise and 1.72 in shear, from a bulk modulus of 121 GPa, a shear modulus of 20.9 GPa and a density of 7.11 g/cm³. Its acoustic impedance is 32.5 MRayl.", "The three waves' speeds in km/s are 4.75, 1.84 and 1.17 along a; 4.74, 1.84 and 1.84 along c. Over all directions they range from 1.17 to 4.75.", "Debye temperature: 214 K, from a mean speed of 1.91 km/s, which is over the single crystal's directions and weights the slowest waves most.", "Cahill's model gives 0.59 W/(m K) at 300 K for the conductivity that its lattice would have as a glass, which is roughly the least that it could have.", "In rVV10 it is a metal, whose electrons carry and scatter heat, so Slack's estimate is left out."]}, "run_times": {"this_calculation": ["The learned potential PET-OMat, finite-difference Hessian to precondition DFT's relaxation, 4 runs (6 atoms): 8 to 10 s each on 4 vCPUs (AMD EPYC), summing to 36 s.", "VASP, rVV10 relaxation in a fixed cell for the elastic constants, 4 runs (6 atoms, 13×13×13 k-mesh, 3 steps): 13 to 23 min each on 16 vCPUs, summing to 73 min.", "Together these used 19 vCPU-hours."]}}